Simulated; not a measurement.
{"material": "amorphous Ti₀.₈Pr₀.₂O₁.₉ on GaN", "family": "amorphous insulators on GaN and silicon carbide", "design": {"channel": "GaN", "host": "Ti", "guest": "Pr", "share": 0.2, "nitrogen": 0}, "what": "one cell of amorphous Ti₀.₈Pr₀.₂O₁.₉", "formula": "Pr8Ti32O76", "method": "Quenched from the melt with the learned potential PET-MAD, which also gave the vibrations, and relaxed with its cell in r²SCAN (our DFT code). The gap with vibrations is from one snapshot, so its difference from the gap at rest is noisy. A gap is at Γ. It passes over one filled level for every 20 anions, and up to as many empty ones that are spread over fewer than ten atoms. The number of empty levels that are passed over is 0 in r²SCAN, 0 in HSE06, and in dielectric-dependent PBE0 0 at rest and 3 in the snapshot. So those four gaps may not all end on the same level. With no empty level passed over in each, and the same filled ones, the gaps would be 3.39, 4.60, 5.15 and 4.88 eV. Our DFT code is version 0.2.0, and VASP is version 6.6.1, in our patched build r10. PET-MAD gives forces in two ways, as the gradient of its energy and by a quicker direct prediction, which needn't agree with it. This cell was quenched with the gradient, and the glasses in the method's own check against measurements with the direct forces. The optical permittivity is from r²SCAN in VASP.", "check_against_measurements": {"summary": "Barriers for holes were compared with 18 photoemission values from three groups, mostly of simple oxides on GaN. A change of insulator within one group's values was 0.63 eV off, against 1.03 eV for predicting no change, but among the metal oxides alone it was hardly better than predicting no change. Barriers for electrons failed the same check (1.6 eV off, no better than no change), and oxynitrides, the interface's own dipole and the other properties are unchecked.", "properties": {"barrier for holes": {"bar": "missed, with an error in a change of 0.63 eV, where 0.5 was allowed and predicting no change gives 1.03", "least_change_taken_as_resolved": "0.65 eV"}}, "failed": {"barrier for electrons": "an error in a change of 1.63 eV, against a bar of 0.50 and 1.60 for predicting no change"}}, "known_limit": "Against 12 measured cases on GaN and SiC, ten of this method's conduction edges were within about 0.8 eV, as often high as low. MgO's was about 3 eV too low, and that of an oxide of Al and Ti 1.5 eV too high. So a change in the barrier for electrons between insulators was no better than predicting none. Where our DFT code holds a lanthanide's 4f shell in the core, it uses pslibrary's PAW files with an added f projector. That projector was set by agreement with VASP, so a repeat in VASP isn't wholly independent.", "caveats": ["The learned potential treated Pr as La. DFT has Pr with its 4f shell in the core, so the edges leave out any 4f levels.", "By our own rule, a cell is partly crystallised if its cations' strongest Bragg peak is over half a perfect crystal's. Glassy ones have 0.15 to 0.4 of it, and some lie between.", "The hybrid's gaps of these glasses can miss those of real films by about 2 eV either way. Silica's is 9.9 eV against a measured 8.9 (Afanas'ev and Stesmans, 2000), and MgO's barriers on GaN are 2.3 eV for holes and 0.1 for electrons, against a measured 1.2 and 2.8 (Supardan and colleagues, 2019)."], "quench_ps": 13.8, "partly_crystallised": false, "density_g_cm3": 3.957, "optical_permittivity_zz": 4.386, "gap_ev": {"r2scan": 3.393, "hse06": 4.596, "dielectric_dependent_pbe0": 5.15, "dielectric_dependent_pbe0_with_vibrations": 5.053}, "cations": {"Pr": {"anions_around": 6.875, "median_bond_angstrom": 2.453}, "Ti": {"anions_around": 5.062, "median_bond_angstrom": 1.895}}, "largest_force_left_ev_angstrom": 0.03, "structure_from_learned_potential": {"lattice_angstrom": [[11.777, 0.0, 0.0], [0.0, 11.777, 0.0], [0.0, 0.0, 11.777]], "sites_fractional": [["O", 0.6652, 0.2853, 0.6822], ["Pr", 0.8309, 0.186, 0.5675], ["O", 0.2507, 0.0873, 0.5828], ["O", 0.8845, 0.281, 0.756], ["Ti", 0.0094, 0.3629, 0.7189], ["O", 0.2134, 0.9545, 0.8842], ["Ti", 0.3687, 0.0518, 0.6731], ["O", 0.68, 0.8292, 0.789], ["Ti", 0.0559, 0.5121, 0.9553], ["O", 0.5913, 0.5739, 0.6381], ["O", 0.9829, 0.4081, 0.5768], ["Ti", 0.6064, 0.7541, 0.9218], ["O", 0.9091, 0.5232, 0.9907], ["Ti", 0.8276, 0.8392, 0.0391], ["O", 0.7712, 0.1011, 0.8102], ["O", 0.6571, 0.9575, 0.3779], ["Ti", 0.4007, 0.4691, 0.4055], ["Ti", 0.7288, 0.2752, 0.8306], ["O", 0.2661, 0.5198, 0.3306], ["Ti", 0.1025, 0.7228, 0.0942], ["O", 0.7555, 0.4197, 0.5234], ["O", 0.3754, 0.5739, 0.8741], ["O", 0.1893, 0.7136, 0.4679], ["O", 0.5243, 0.3739, 0.4889], ["O", 0.6046, 0.602, 0.9402], ["Ti", 0.5588, 0.2828, 0.3511], ["O", 0.9886, 0.1507, 0.9647], ["O", 0.0671, 0.4261, 0.3376], ["Ti", 0.2469, 0.2606, 0.5793], ["O", 0.0499, 0.1485, 0.2188], ["O", 0.3829, 0.2306, 0.6567], ["Ti", 0.6342, 0.7292, 0.6554], ["O", 0.1456, 0.858, 0.6296], ["O", 0.7157, 0.0065, 0.6156], ["O", 0.8036, 0.4466, 0.2941], ["O", 0.6998, 0.4542, 0.0801], ["O", 0.0436, 0.488, 0.7994], ["Ti", 0.0094, 0.9291, 0.5789], ["Ti", 0.0683, 0.2648, 0.3299], ["O", 0.5665, 0.262, 0.8822], ["O", 0.3295, 0.3386, 0.8902], ["Ti", 0.6015, 0.9673, 0.523], ["Ti", 0.7828, 0.9476, 0.7588], ["O", 0.1833, 0.9503, 0.307], ["Pr", 0.1335, 0.5342, 0.5005], ["Pr", 0.2743, 0.7636, 0.8577], ["Ti", 0.7838, 0.3593, 0.1732], ["O", 0.2062, 0.1692, 0.0226], ["O", 0.4505, 0.7849, 0.9852], ["O", 0.961, 0.869, 0.4437], ["O", 0.993, 0.0763, 0.5664], ["Pr", 0.5574, 0.1506, 0.0584], ["O", 0.5616, 0.8244, 0.5579], ["O", 0.808, 0.8299, 0.2109], ["Ti", 0.2898, 0.0587, 0.9472], ["Pr", 0.9855, 0.9555, 0.2479], ["O", 0.8531, 0.0736, 0.3448], ["O", 0.3326, 0.8695, 0.4517], ["O", 0.7789, 0.7084, 0.9604], ["O", 0.1737, 0.3124, 0.192], ["Pr", 0.8227, 0.7302, 0.4081], ["Ti", 0.8497, 0.0887, 0.9655], ["O", 0.8426, 0.9297, 0.9081], ["Ti", 0.2756, 0.3173, 0.0388], ["Ti", 0.382, 0.8461, 0.1073], ["O", 0.6534, 0.8523, 0.0509], ["O", 0.9076, 0.8983, 0.6919], ["O", 0.9815, 0.8115, 0.0638], ["O", 0.6662, 0.1863, 0.4383], ["O", 0.6725, 0.2532, 0.2279], ["O", 0.1221, 0.6561, 0.9408], ["O", 0.0848, 0.5643, 0.1299], ["O", 0.147, 0.2897, 0.6862], ["Ti", 0.8838, 0.4342, 0.4328], ["Ti", 0.0499, 0.2343, 0.0782], ["O", 0.9246, 0.3122, 0.1366], ["O", 0.418, 0.2806, 0.0845], ["O", 0.9293, 0.2769, 0.4054], ["O", 0.2879, 0.4679, 0.0959], ["O", 0.513, 0.7182, 0.7809], ["Ti", 0.1763, 0.4699, 0.2146], ["O", 0.4684, 0.1732, 0.3164], ["Ti", 0.2146, 0.799, 0.3373], ["Pr", 0.48, 0.4889, 0.0516], ["O", 0.939, 0.578, 0.4403], ["Ti", 0.6521, 0.8747, 0.2152], ["O", 0.3175, 0.6628, 0.6638], ["Ti", 0.4382, 0.5834, 0.7403], ["O", 0.182, 0.2236, 0.4273], ["O", 0.39, 0.108, 0.8323], ["O", 0.3845, 0.0004, 0.0634], ["O", 0.4905, 0.8644, 0.2236], ["Ti", 0.6184, 0.4168, 0.606], ["O", 0.4528, 0.6093, 0.4239], ["O", 0.4809, 0.4223, 0.7259], ["Ti", 0.4857, 0.7061, 0.2996], ["O", 0.6498, 0.032, 0.1834], ["O", 0.1065, 0.3649, 0.9917], ["O", 0.0892, 0.7561, 0.2515], ["O", 0.4754, 0.4049, 0.2856], ["Ti", 0.7584, 0.5384, 0.9604], ["O", 0.5029, 0.6244, 0.1799], ["O", 0.2337, 0.8064, 0.0622], ["Pr", 0.3186, 0.0604, 0.3886], ["O", 0.4713, 0.0473, 0.5515], ["O", 0.3276, 0.7487, 0.2468], ["Ti", 0.2792, 0.8019, 0.5812], ["O", 0.3552, 0.8987, 0.6946], ["O", 0.2947, 0.4033, 0.5205], ["O", 0.742, 0.431, 0.8508], ["Ti", 0.4367, 0.2885, 0.796], ["O", 0.7677, 0.7209, 0.5926], ["O", 0.7508, 0.2145, 0.9913], ["Ti", 0.7144, 0.0995, 0.3146], ["O", 0.8551, 0.0106, 0.096], ["O", 0.6368, 0.7446, 0.3206]]}, "structure_after_r2scan": {"lattice_angstrom": [[11.762, 0.158, 0.142], [0.158, 11.895, 0.119], [0.142, 0.119, 11.628]], "sites_fractional": [["O", 0.6569, 0.284, 0.6844], ["Pr", 0.8198, 0.1851, 0.5728], ["O", 0.2497, 0.0885, 0.587], ["O", 0.8791, 0.2871, 0.7521], ["Ti", 0.0083, 0.3636, 0.72], ["O", 0.2206, 0.9585, 0.8936], ["Ti", 0.3687, 0.0498, 0.6761], ["O", 0.6765, 0.832, 0.7872], ["Ti", 0.0596, 0.5166, 0.9477], ["O", 0.5917, 0.5731, 0.6404], ["O", 0.9887, 0.4113, 0.5766], ["Ti", 0.612, 0.7553, 0.9247], ["O", 0.9108, 0.5281, 0.9833], ["Ti", 0.8309, 0.839, 0.036], ["O", 0.7838, 0.0989, 0.7929], ["O", 0.6619, 0.9549, 0.3779], ["Ti", 0.3948, 0.4692, 0.405], ["Ti", 0.7266, 0.2796, 0.8313], ["O", 0.2588, 0.523, 0.329], ["Ti", 0.1064, 0.7207, 0.0933], ["O", 0.7579, 0.4133, 0.5299], ["O", 0.3847, 0.5711, 0.8852], ["O", 0.1899, 0.7164, 0.4754], ["O", 0.5232, 0.3761, 0.4868], ["O", 0.6064, 0.604, 0.9469], ["Ti", 0.5529, 0.2798, 0.3508], ["O", 0.9901, 0.1563, 0.9587], ["O", 0.0612, 0.4231, 0.3402], ["Ti", 0.2429, 0.2587, 0.5821], ["O", 0.0481, 0.1506, 0.2175], ["O", 0.3795, 0.23, 0.6558], ["Ti", 0.6334, 0.7272, 0.6566], ["O", 0.1447, 0.8672, 0.6309], ["O", 0.7127, 0.0042, 0.6106], ["O", 0.7986, 0.4447, 0.3004], ["O", 0.6996, 0.4539, 0.0822], ["O", 0.0486, 0.4898, 0.7925], ["Ti", 0.0073, 0.9288, 0.574], ["Ti", 0.0674, 0.2616, 0.3307], ["O", 0.5632, 0.2686, 0.8872], ["O", 0.3255, 0.336, 0.887], ["Ti", 0.5995, 0.9619, 0.5228], ["Ti", 0.7842, 0.9436, 0.7512], ["O", 0.187, 0.9516, 0.3001], ["Pr", 0.1275, 0.5373, 0.4958], ["Pr", 0.2918, 0.7669, 0.8645], ["Ti", 0.7798, 0.3603, 0.1799], ["O", 0.2061, 0.1739, 0.0247], ["O", 0.4569, 0.7943, 0.9888], ["O", 0.9639, 0.8732, 0.4348], ["O", 0.9851, 0.0736, 0.5704], ["Pr", 0.5556, 0.1479, 0.0563], ["O", 0.5578, 0.821, 0.5576], ["O", 0.8133, 0.8318, 0.2095], ["Ti", 0.2932, 0.0635, 0.9506], ["Pr", 0.9895, 0.9564, 0.241], ["O", 0.8537, 0.0755, 0.3375], ["O", 0.3306, 0.8705, 0.454], ["O", 0.7791, 0.7095, 0.9588], ["O", 0.17, 0.3135, 0.1915], ["Pr", 0.8289, 0.7357, 0.4043], ["Ti", 0.8568, 0.0849, 0.9522], ["O", 0.8451, 0.9269, 0.9005], ["Ti", 0.2754, 0.3197, 0.0417], ["Ti", 0.3822, 0.8514, 0.1129], ["O", 0.6587, 0.8544, 0.0521], ["O", 0.9048, 0.8811, 0.6827], ["O", 0.9857, 0.8096, 0.0594], ["O", 0.663, 0.1862, 0.4378], ["O", 0.6667, 0.2528, 0.2244], ["O", 0.1337, 0.6547, 0.9398], ["O", 0.0792, 0.5667, 0.1329], ["O", 0.1423, 0.2807, 0.6948], ["Ti", 0.886, 0.4321, 0.4347], ["Ti", 0.0482, 0.2365, 0.0736], ["O", 0.9175, 0.3126, 0.1319], ["O", 0.4171, 0.2822, 0.086], ["O", 0.929, 0.2745, 0.4125], ["O", 0.285, 0.468, 0.0953], ["O", 0.5142, 0.7159, 0.7863], ["Ti", 0.1703, 0.4697, 0.2151], ["O", 0.4644, 0.1712, 0.3201], ["Ti", 0.2152, 0.8015, 0.3397], ["Pr", 0.4817, 0.4855, 0.0574], ["O", 0.9348, 0.5776, 0.4374], ["Ti", 0.655, 0.8759, 0.2174], ["O", 0.32, 0.6664, 0.675], ["Ti", 0.4407, 0.5824, 0.7445], ["O", 0.1822, 0.2197, 0.4263], ["O", 0.3985, 0.1063, 0.8337], ["O", 0.3869, 0.0058, 0.0692], ["O", 0.4939, 0.8632, 0.2252], ["Ti", 0.6145, 0.4169, 0.605], ["O", 0.4483, 0.6056, 0.4249], ["O", 0.475, 0.4227, 0.7213], ["Ti", 0.4913, 0.7041, 0.3017], ["O", 0.6522, 0.0323, 0.1829], ["O", 0.1038, 0.3697, 0.9915], ["O", 0.0933, 0.7577, 0.2525], ["O", 0.4689, 0.4034, 0.2827], ["Ti", 0.7584, 0.5393, 0.9598], ["O", 0.5086, 0.6229, 0.1826], ["O", 0.2395, 0.8024, 0.0655], ["Pr", 0.3151, 0.0598, 0.3923], ["O", 0.4686, 0.0448, 0.5491], ["O", 0.3332, 0.7508, 0.2521], ["Ti", 0.2767, 0.8026, 0.5848], ["O", 0.3535, 0.8986, 0.6982], ["O", 0.2857, 0.4021, 0.5196], ["O", 0.7373, 0.4316, 0.8522], ["Ti", 0.4363, 0.2878, 0.7939], ["O", 0.7673, 0.7199, 0.5918], ["O", 0.7474, 0.2015, 0.9805], ["Ti", 0.7137, 0.0991, 0.3132], ["O", 0.8613, 0.0068, 0.0857], ["O", 0.642, 0.7436, 0.3222]]}, "run_times": ["r²SCAN and HSE06 on the channel's crystal in our DFT code (4 atoms): 11 s on 16 vCPUs (Intel Xeon).", "melt and quench of the insulator on the channel with PET-MAD, 10 runs (293 atoms): 763 to 1,952 s each on 16 vCPUs (AMD EPYC, Intel Xeon).", "r²SCAN relaxation of the stack in our DFT code, 10 runs (383 atoms): 670 to 1,276 s each on 16 vCPUs (Intel Xeon).", "melt, quench and vibrations of the glass with PET-MAD, on its energy's gradient, 6 runs (116 atoms): 2,062 to 2,230 s each on 4 vCPUs (Intel Xeon).", "r²SCAN relaxation of the glass in our DFT code, 6 runs (116 atoms): 202 to 1,025 s each on 16 vCPUs (AMD EPYC, Intel Xeon).", "levels of the glass in our DFT code, once with HSE06 and twice with dielectric-dependent PBE0, 6 runs (116 atoms): 675 to 998 s each on 16 vCPUs (Intel Xeon)."]}